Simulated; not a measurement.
{"formula": "BaSn(BO3)2", "space_group": "R-3", "property": "infrared spectrum", "method": {"name": "r²SCAN, from the harmonic vibrations at Γ and the Born charges", "program": "dft", "known_error": "In our tests of r²SCAN on 200 measured infrared and Raman lines of 41 crystals, half of the frequencies were within 1.6% and nine in ten within 7%, soft ones worst, but no intensity was compared with a measurement."}, "notes": ["By symmetry, the optical modes are 4Ag + 4Eg, seen in Raman spectra alone; and 5Au + 5Eu, seen in infrared spectra alone.", "Only a few kinds of bond are examined in naming a mode's motion, so it may also stretch others.", "The lines are at their harmonic, transverse frequencies. Stability away from Γ wasn't calculated. Intensities are areas, averaged over directions and for a mole of the formula as it's written. A relative one has the largest as 100, and is null where symmetry forbids the line. Brackets give the direction of the field that is absorbed. Only the main shares of the kinetic energy are given.", "The values leave out spin–orbit coupling.", "The remaining notes are on the crystal's structure and ground state.", "The gap in r²SCAN is typically 20 to 30% too narrow, by our tests."], "structure": {"cell": {"a": 5.039, "c": 17.624}, "sites": [["Ba", "3a", 0, 0, 0], ["Sn", "3b", 0, 0, 0.5], ["B", "6c", 0, 0, 0.2315], ["O", "18f", 0.0335, 0.4337, 0.9021]], "relaxed_in": "r²SCAN", "starting_structure": "a calculated one, made by putting other elements into a structure from the Materials Project or the Crystallography Open Database and relaxing it with the learned potential PET-OMat"}, "values": {"infrared_active_lines": 10, "strongest_line_cm-1": 1239, "its_intensity_km_per_mol": 5769, "total_intensity_km_per_mol": 8237, "highest_polar_longitudinal_frequency_cm-1": 1383, "lines": [{"frequency_cm-1": 94, "symmetry": "Eu (⊥ c)", "relative_intensity": 2, "raman_active": false, "kinetic_energy": "Ba 59%, O 20%, Sn 18%"}, {"frequency_cm-1": 99, "symmetry": "Au (∥ c)", "relative_intensity": 3, "raman_active": false, "kinetic_energy": "O 47%, Ba 46%"}, {"frequency_cm-1": 157, "symmetry": "Eg", "relative_intensity": null, "raman_active": true, "kinetic_energy": "O 91%", "motion": "shifts BO₃ groups"}, {"frequency_cm-1": 193, "symmetry": "Ag", "relative_intensity": null, "raman_active": true, "kinetic_energy": "O 95%", "motion": "turns BO₃ groups"}, {"frequency_cm-1": 214, "symmetry": "Eu (⊥ c)", "relative_intensity": 7, "raman_active": false, "kinetic_energy": "O 71%, Sn 25%"}, {"frequency_cm-1": 226, "symmetry": "Au (∥ c)", "relative_intensity": 0, "raman_active": false, "kinetic_energy": "O 54%, Sn 29%, Ba 17%"}, {"frequency_cm-1": 360, "symmetry": "Au (∥ c)", "relative_intensity": 6, "raman_active": false, "kinetic_energy": "O 51%, Sn 34%, B 15%"}, {"frequency_cm-1": 366, "symmetry": "Eu (⊥ c)", "relative_intensity": 17, "raman_active": false, "kinetic_energy": "O 71%, Sn 23%"}, {"frequency_cm-1": 369, "symmetry": "Eg", "relative_intensity": null, "raman_active": true, "kinetic_energy": "O 93%", "motion": "turns BO₃ groups"}, {"frequency_cm-1": 405, "symmetry": "Ag", "relative_intensity": null, "raman_active": true, "kinetic_energy": "O 76%, B 24%", "motion": "shifts BO₃ groups"}, {"frequency_cm-1": 626, "symmetry": "Eg", "relative_intensity": null, "raman_active": true, "kinetic_energy": "O 91%", "motion": "bends BO₃ groups"}, {"frequency_cm-1": 634, "symmetry": "Eu (⊥ c)", "relative_intensity": 1, "raman_active": false, "kinetic_energy": "O 86%", "motion": "bends BO₃ groups"}, {"frequency_cm-1": 739, "symmetry": "Au (∥ c)", "relative_intensity": 6, "raman_active": false, "kinetic_energy": "B 76%, O 24%", "motion": "bends BO₃ groups"}, {"frequency_cm-1": 754, "symmetry": "Ag", "relative_intensity": null, "raman_active": true, "kinetic_energy": "B 70%, O 30%", "motion": "bends BO₃ groups"}, {"frequency_cm-1": 982, "symmetry": "Au (∥ c)", "relative_intensity": 0, "raman_active": false, "kinetic_energy": "O 99%", "motion": "stretches B–O symmetrically"}, {"frequency_cm-1": 987, "symmetry": "Ag", "relative_intensity": null, "raman_active": true, "kinetic_energy": "O 100%", "motion": "stretches B–O symmetrically"}, {"frequency_cm-1": 1228, "symmetry": "Eg", "relative_intensity": null, "raman_active": true, "kinetic_energy": "B 75%, O 25%", "motion": "stretches B–O antisymmetrically"}, {"frequency_cm-1": 1239, "symmetry": "Eu (⊥ c)", "relative_intensity": 100, "raman_active": false, "kinetic_energy": "B 73%, O 27%", "motion": "stretches B–O antisymmetrically"}]}, "ground_state": {"method": "r²SCAN", "program": "dft", "energy_above_hull_meV_per_atom": 0, "magnetic_order": "none"}, "notes_on_the_results": {"notes": ["The Born charges, as means over directions and each element's atoms, are 2.75 for Ba, 4.16 for Sn, 2.16 for B and −1.87 for O. A line's dipole needn't follow from the mean Born charges, since their principal values run from 0.51 to 2.98 for B and from −2.80 to −1.11 for O."]}, "run_times": {"this_property": ["r²SCAN DFPT Γ-point phonons, permittivity and Born charges with their ground state (10 atoms, 81 k-points, further k-points of its own for the field's response): 9 s on 16 vCPUs (AMD EPYC)."]}}